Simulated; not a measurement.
{"formula": "LaO", "space_group": "I-43m", "property": "Bader charges", "method": {"name": "r²SCAN+rVV10, with Bader's analysis of the density", "program": "our DFT code", "known_error": "In our tests on over 100 crystals, our DFT code's and VASP's mean charges of an element differed by 0.01 e in the median, and by about 0.3 e at most, in perchlorates, where our DFT code's match a calculation with all the electrons."}, "notes": ["A Bader charge is not an oxidation state: in a salt it's usually smaller, and in an alloy it also counts how the atoms share the space.", "Our own script averages the atoms' charges, and gives any maximum of the density on a bond between two like atoms of a non-metal or metalloid to those atoms.", "Electrons between the atoms, as in an electride, count as an atom's unless the density has a maximum there.", "The remaining notes are on the crystal's structure and ground state.", "Without a U, r²SCAN+rVV10 can turn an insulating oxide or halide with moments into a metal.", "r²SCAN+rVV10 can give a metal moments that are too large, or that the real one lacks, and can choose the wrong order."], "caution": "The crystal's structure or ground state is in some doubt; see the notes after the results.", "values": {"mean_charges_e": {"La": 1.46, "O": -1.46}, "mean_basin_volumes_Å3": {"La": 35.3, "O": 16.3}}, "structure": {"cell": {"a": 7.449}, "sites": [["La", "8c", 0.1767, 0.1767, 0.1767], ["O", "8c", 0.3578, 0.3578, 0.3578]], "relaxed_in": "r²SCAN+rVV10", "starting_structure": "a calculated one from the Alexandria database"}, "ground_state": {"method": "r²SCAN+rVV10", "program": "our DFT code", "energy_above_hull_meV_per_atom": 117, "magnetic_order": "ferromagnetic", "kind_of_order_is_decided_in_this_method": false}, "notes_on_the_results": {"notes": ["The remaining notes are on the crystal's structure and ground state.", "The crystal lies 117 meV per atom above another structure of this formula, one from the Materials Project in space group Fm-3m.", "The magnetic order is undecided, since a rougher run with opposed spins, which are slight within the atomic spheres, ended near or below parallel spins and wasn't followed up."]}, "run_times": {"this_property": ["Our DFT code, r²SCAN+rVV10 single point with Bader charges, 2 runs (8 atoms, 8×8×8 k-mesh, spin-polarised): 48 to 83 s each on 4 vCPUs (AMD EPYC)."]}}